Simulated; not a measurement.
{"formula": "SrPb2NpO6", "space_group": "R3", "property": "magnetic ground state among collinear orders", "method": {"name": "r²SCAN", "program": "dft", "known_error": "On compounds of Ce, Yb and the actinides in our tests, it told rightly whether a magnet has a net moment or is an antiferromagnet in 29 of 41, and gave moments to 30 of 43 that have no magnetic order."}, "notes": ["The moments are spins alone, and a site's is that within a sphere whose radius is about 0.4 of its atom's shortest bond.", "A label such as O1 counts that element's sites, in the structure's order.", "The values with spin–orbit coupling rest on a further run, with no atom moved and the spins started along c. All the others leave it out. A small change in an actinide's spin doesn't show that the coupling matters little.", "A partly filled 5f shell has several states in r²SCAN, and a calculation can end in one that is up to 0.1 eV per atom above the lowest, with another gap and another ranking of the magnetic orders.", "The moments on neptunium are the spins alone, without the orbital moment, which opposes the spin and is usually as large or larger. The real moments on neptunium, and their order, may be quite different, or they may vanish.", "r²SCAN puts the filled 5f levels of neptunium too high and the empty ones too low, so the real gap may be much wider than r²SCAN's, as it was by 1.5 to 2 eV in our tests of three dioxides.", "With spin–orbit coupling a gap in r²SCAN is usually too narrow, so it needn't be nearer the real one than the gap without."], "caution": "Some of these results are doubtful; see the notes after them.", "structure": {"cell": {"a": 6.157, "c": 15.249}, "sites": [["Sr", "3a", 0, 0, 0], ["Pb", "3a", 0, 0, 0.2239], ["Pb", "3a", 0, 0, 0.7304], ["Np", "3a", 0, 0, 0.5102], ["O", "9b", 0.0341, 0.758, 0.596], ["O", "9b", 0.0778, 0.3471, 0.108]], "relaxed_in": "r²SCAN", "starting_structure": "a calculated one from the Alexandria database"}, "values": {"magnetic_order": "ferromagnetic", "kind_of_order_is_decided_in_this_method": false, "net_moment_μB_per_formula_unit": 1.0, "magnetisation_T": 0.07, "site_moments_μB": {"Np": 1.03, "O1": -0.05, "O2": -0.04}, "with_spin_orbit": {"sizes_of_spin_moments_μB": {"Np": 0.95}, "net_spin_moment_μB_per_formula_unit": 0.94}, "without_it_on_the_same_k_points": {"sizes_of_spin_moments_μB": {"Np": 1.03}, "net_spin_moment_μB_per_formula_unit": 1.0}, "list_of_orders": [{"order": "parallel spins", "energy_meV_per_magnetic_atom": 0}, {"order": "spins opposed in 2/3 of the Np–Np pairs at 6.16 Å and 1/3 at 6.20 Å", "energy_meV_per_magnetic_atom": 0.0}, {"order": "spins opposed in none of the Np–Np pairs at 6.16 Å and all at 6.20 Å", "energy_meV_per_magnetic_atom": 0.1}, {"order": "spins opposed in 2/3 of the Np–Np pairs at 6.16 Å and 2/3 at 6.20 Å", "energy_meV_per_magnetic_atom": 0.2}]}, "ground_state": {"method": "r²SCAN", "program": "dft", "energy_above_hull_meV_per_atom": 81}, "notes_on_the_results": {"notes": ["By their coarse meshes of k-points, the list's energies can be several meV off.", "The lowest orders that were compared lie within 1 meV per magnetic atom of each other, so in this method the crystal would order only below about 10 K, if at all, unless other pairs of spins couple more strongly.", "The magnetic order is undecided, since the lowest states are too close to rank with confidence. One of them has opposed spins and no net moment, and the values are for another.", "This is the lowest state found from five collinear starts. The list's distances and energies, per Np, are from rougher runs with fewer k-points, on the structure relaxed from parallel spins. With the full k-points, and relaxed only where that promised a gain, the best other state lies within 0.1 meV per Np of it. The list leaves out the state without moments, which lies at +646."]}}